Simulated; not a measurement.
{"formula": "RbGeCl3", "space_group": "P2_1/m", "property": "band gap under pressure", "method": {"name": "r²SCAN+rVV10, from cells of slightly less and more volume with the shape and atoms relaxed, at 0 K", "program": "dft", "known_error": "In our tests of r²SCAN on nine mostly stiff crystals without moments, the gap's dE/d ln V was on average 1.0 eV from the measured one and its dE/dP 7 meV per GPa, though a soft crystal's error per GPa can be many times that."}, "notes": ["The remaining notes are on the crystal's structure and ground state.", "The gap of a halide in r²SCAN+rVV10 is typically 25 to 35% too narrow, by our tests."], "caution": "Some of these results are doubtful; see the notes after them.", "structure": {"cell": {"a": 5.759, "b": 6.874, "c": 7.743, "beta": 105.28}, "sites": [["Rb", "2e", 0.177, 0.25, 0.2901], ["Ge", "2e", 0.4235, 0.25, 0.8811], ["Cl", "2e", 0.8239, 0.25, 0.8679], ["Cl", "4f", 0.3078, 0.0022, 0.6745]], "relaxed_in": "r²SCAN+rVV10", "starting_structure": "a measured one from the Crystallography Open Database"}, "values": {"gap_slope_with_pressure_meV_per_GPa": -75.1, "gap_slope_with_log_volume_eV": 1.06, "least_direct_gap_slope_with_log_volume_eV": 1.04, "hydrostatic_bulk_modulus_GPa": 14.1}, "ground_state": {"method": "r²SCAN+rVV10", "program": "dft", "energy_above_hull_meV_per_atom": 0, "band_gap_eV": 3.99, "magnetic_order": "none"}, "notes_on_the_results": {"notes": ["With 2% less and more volume (steps of 0.02 in ln V), and the shape and atoms relaxed, the pressure changes by +0.30 and −0.26 GPa, which is a bulk modulus of 14.1 GPa. Each 1% of volume changes a by 0.24%, b by 0.28% and c by 0.51%, and the angles too.", "The r²SCAN+rVV10 gap changes by −22 meV when squeezed and by +21 meV when stretched, so dE/d ln V is 1.06 eV and dE/dP is −75.1 meV per GPa.", "The gap stays direct, so the least direct gap has nearly the same slope.", "Its elastic constants didn't settle whether the structure is mechanically stable, and these results are for it with its symmetry kept."]}, "run_times": {"this_property": ["r²SCAN+rVV10 relaxation in a fixed cell, 9 runs (10 atoms, 150 k-points): from 9 s (1 step) to 20 s (5 steps) on 16 vCPUs, summing to 2.1 min.", "r²SCAN+rVV10 single point with band energies, 3 runs (10 atoms, 36 k-points, bands at 54 k-points): 6 to 8 s each on 16 vCPUs (AMD EPYC), summing to 21 s.", "Together these used 40 vCPU-minutes."]}}